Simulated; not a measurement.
{"fragment": "CCHCHC(O)CHC", "formula": "C6H3O", "face": "Mo(110)", "about": "Part of a network of reactions for the thermal atomic layer deposition of Mo on itself. The slab was cut from the crystal at rev-vdW-DF2's lattice (a = 3.149 Å), and is 6.7 Å thick, with its lowest 50% of atoms held. In rev-vdW-DF2's tests of this slab with Cl, CO and an adatom, a finer k-mesh than the energies' moved an energy of adsorption by up to 0.03 eV (1.5%), a wider cell (where the site was the same) by 0.02 eV (0.8%), and more held layers by 0.02 eV (0.9%), where the percentages are of those energies' mean size. ", "method": "Plane-wave PAW DFT. rev-vdW-DF2 made the structures and vibrations, from starts that learned potentials proposed, and r²SCAN+rVV10, optB88-vdW and RPBE are single points on those structures. optB88-vdW is close kin to rev-vdW-DF2, so their agreement shows little, and RPBE has no dispersion, so it binds large fragments too weakly. A star marks what is adsorbed. Each fragment is alone in its cell on a clean face, where a film that grows is crowded and rough. Energies are electronic, with no zero-point energy unless they say so. The slab is Mo64, with its lowest 32 atoms held, in a cell of 1.12 nm² by 22.5 Å, with a dipole correction. Its k-mesh is 2×2 shifted for structures and 3×3 for energies, which are extrapolated from a Gaussian smearing of 0.2 eV. Each energy had a search for lower electronic states. rev-vdW-DF2's also tested for a magnet, and the other methods have spin only where it found one. Free molecules and solids were relaxed in rev-vdW-DF2 too, in cells and meshes of their own, and each method has one cutoff for them and the slab. Atoms count as bonded within 1.22 times the sum of their covalent radii plus 0.1 Å, and hollows of different stacking aren't told apart. Wavenumbers are with the slab held still, so by the reduced mass the stretch of a bond to one of its atoms is too low, by up to about half where that atom is much the lighter.", "search": "The learned potential PET-MAD relaxed 112 starts, which were made by docking it at random sites. It then tried 96 changes to the lowest. Another learned potential relaxed 144 more starts. DFT relaxed 5 of the proposed structures.", "known_errors": ["Against 9 binding energies of H, O and small molecules on Ru, Rh and Ir, derived from measurements, the mean absolute error was 0.33 eV (29% of the mean size) in rev-vdW-DF2, 0.49 (43%) in r²SCAN+rVV10, 0.33 (29%) in optB88-vdW and 0.29 (25%) in RPBE. In rev-vdW-DF2, all of them were too strong. RPBE's error is mostly that of NH₃ and two alkanes, which it binds too weakly or not at all. In rev-vdW-DF2, 7 differences between them of over 0.2 eV (0.61 on average) were 25% off, and 100% had the right sign. So rev-vdW-DF2 missed our pass mark (0.2 eV and 25%, with differences under 50% off and 85% right in sign). Trends between faces are barely tested. No measured case had a halogen, a precursor or a large ligand, or was on Mo or a compound.", "A random 75 early fragments were searched again, about three times as hard and from another seed. In rev-vdW-DF2 that found a state over 0.1 eV lower (3% of a mean formation energy) in 6 of them, by at most 0.8 eV. The larger ones among them had had about 50 to 65 starts on PET-MAD, where later ones have 112."], "first_starts_that_became_something_else_on_PET-MAD": {"cyclo[C(O)CHCCCHCH]*": 6, "cyclo[C(CHCHC)(O)CCH]*": 2}, "formation_energy_eV": {"reaction": "6 CH4(g) + H2O(g) → CCHCHC(O)CHC* + 11.5 H2(g)", "rev-vdW-DF2": 4.23, "r²SCAN+rVV10": 4.86, "optB88-vdW": 4.29, "RPBE": 6.7, "range": "2.47 eV, 49% of their mean size (0.63 eV without RPBE)", "signs": "agree"}, "in_rev-vdW-DF2": {"bonded": "C to 3 Mo (×2); C to 1 Mo (×3); O to 2 Mo; C to 2 Mo", "bonds_to_the_slab_Å": {"C1–Mo(s)": [2.07, 2.16, 2.19], "C2–Mo(s)": [2.29], "C4–Mo(s)": [2.58], "C6–Mo(s)": [2.28], "O7–Mo(s)": [2.09, 2.16], "C8–Mo(s)": [2.5, 2.55], "C10–Mo(s)": [2.12, 2.14, 2.14]}, "own_bonds_Å": {"C1–C2": 1.43, "C2–C4": 1.46, "C4–C6": 1.43, "C6–O7": 1.38, "C6–C8": 1.47, "C8–C10": 1.46}, "bader_charge_e": -2.64, "bader_charges_e": {"C1": -0.82, "C2": -0.13, "C4": -0.13, "C6": 0.37, "O7": -1.08, "C8": -0.17, "C10": -0.83}, "work_function_eV": {"clean": 4.84, "with_it": 4.53}, "d_band_centre_of_the_bonded_atoms_when_clean_eV": -0.21, "largest_move_of_a_slab_atom_Å": 0.19, "wavenumbers_cm-1": "190 202 247 282 319 355 367 426 438 451 498 523 550 591 716 761 792 837 858 1002 1078 1128 1169 1210 1274 1318 1399 3004 3006 3065", "poses_and_their_eV_above_it_on_the_structures_mesh": [["C to 3 Mo (×2); C to 1 Mo (×3); O to 2 Mo; C to 2 Mo", 0.0], ["C to 3 Mo; C to 1 Mo (×4); O to 2 Mo; C to 4 Mo", 0.08], ["C to 3 Mo (×2); C to 2 Mo; C to 1 Mo (×3); O to 2 Mo", 0.09], ["C to 4 Mo; C to 1 Mo (×4); O to 2 Mo; C to 3 Mo", 0.17], ["C to 3 Mo; C to 1 Mo (×3); O to 2 Mo; C to 2 Mo; C to 4 Mo", 0.45]], "structure_Å": "C1 0.00 0.00 1.43; C2 0.79 0.81 2.29; H3 1.52 0.36 2.98; C4 0.70 2.26 2.35; H5 1.49 2.77 2.91; C6 -0.46 3.04 2.05; O7 -1.60 2.39 1.65; C8 -0.59 4.51 2.04; H9 -0.01 5.07 2.79; C10 -1.74 5.05 1.34; Mo(s) -0.39 -1.57 0.14; Mo(s) -1.42 0.92 0.08; Mo(s) 1.46 0.95 0.11; Mo(s) 0.61 3.50 0.09; Mo(s) -2.43 3.47 0.06; Mo(s) -0.42 6.08 0.04; Mo(s) -3.16 6.11 0.14"}, "run_times": ["a search for a fragment's poses with the learned potential PET-MAD (74 atoms): 752 s on 16 vCPUs (Intel Xeon).", "relaxations with a learned potential, and not DFT (74 atoms): 23 s on one shared H100.", "rev-vdW-DF2 relaxation of a slab, 6 runs (64 to 74 atoms): 29 to 362 s each on 16 vCPUs (AMD EPYC, Intel Xeon).", "rev-vdW-DF2 single point on a slab, with a search for lower electronic states, 4 runs (64 to 74 atoms): 19 to 388 s each on 16 vCPUs (AMD EPYC).", "r²SCAN+rVV10 single point on a slab, with a search for lower electronic states, 2 runs (64 to 74 atoms): 123 to 441 s each on 16 vCPUs (AMD EPYC, Intel Xeon).", "optB88-vdW single point on a slab, with a search for lower electronic states, 2 runs (64 to 74 atoms): 37 to 72 s each on 16 vCPUs (AMD EPYC, Intel Xeon).", "RPBE single point on a slab, with a search for lower electronic states, 2 runs (64 to 74 atoms): 32 to 59 s each on 16 vCPUs (AMD EPYC).", "rev-vdW-DF2 force constants of an adsorbate by finite differences in the DFT code, 2 runs (74 atoms): 640 to 723 s each on 16 vCPUs (AMD EPYC, Intel Xeon)."]}